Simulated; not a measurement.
{"formula": "Cs2CuZnCl6", "space_group": "I4/mmm", "property": "magnetic ground state among collinear orders", "method": {"name": "r²SCAN+U+rVV10 (U = 3 eV on Cu)", "program": "dft", "known_error": "It can choose the wrong order, or give one to a crystal that really has none, and on three antiferromagnets of divalent Cu in our tests, r²SCAN with a U made the strongest coupling 1.3 to 1.9 times the measured one. Its competing phases and elements may have used any of our builds. Put on one zero, their energies agreed within 0.13 meV per atom in nine of ten, but about one magnetic run in fifty ended in another state."}, "notes": ["The moments are spins alone, and a site's is that within a sphere whose radius is about 0.4 of its atom's shortest bond.", "A label such as Cl2 counts that element's sites, in the structure's order.", "In our tests on five chlorides and bromides, the gap in r²SCAN with a U was up to 1.5 eV too narrow."], "caution": "Some of these results are doubtful; see the notes after them.", "values": {"magnetic_order": "antiferromagnetic", "kind_of_order_is_decided_in_this_method": true, "net_moment_μB_per_formula_unit": 0.0, "site_moments_μB": {"Cu": [0.56, -0.56], "Cl2": [0.07, -0.07]}, "list_of_orders": [{"order": "the ground state's order (spins opposed in half of the Cu–Cu pairs at 7.06 Å and half at 7.19 Å)", "energy_meV_per_magnetic_atom": -2.9}, {"order": "spins opposed in all of the Cu–Cu pairs at 7.06 Å and half at 7.19 Å", "energy_meV_per_magnetic_atom": -1.5}, {"order": "parallel spins", "energy_meV_per_magnetic_atom": 0}, {"order": "spins opposed in none of the Cu–Cu pairs at 7.06 Å and all at 7.19 Å", "energy_meV_per_magnetic_atom": 1.5}]}, "structure": {"cell": {"a": 7.056, "c": 10.364}, "sites": [["Cs", "4d", 0, 0.5, 0.25], ["Cu", "2a", 0, 0, 0], ["Zn", "2b", 0, 0, 0.5], ["Cl", "4e", 0, 0, 0.2867], ["Cl", "8h", 0.2304, 0.2304, 0]], "relaxed_in": "r²SCAN+U+rVV10 (U = 3 eV on Cu)", "starting_structure": "a calculated one from the Alexandria database"}, "ground_state": {"method": "r²SCAN+U+rVV10", "program": "dft", "energy_above_hull_meV_per_atom": 30}, "notes_on_the_results": {"notes": ["By their coarse meshes of k-points, the list's energies can be several meV off.", "Spins are opposed in half of the Cu–Cu pairs at 7.06 Å and in half at 7.19 Å. The spins form alternating (101) layers, 5.8 Å apart. With its spins parallel, the net moment is 1.00 μB per formula unit, which counts the spin outside the spheres too.", "This is the lowest state found from five collinear starts. The list's distances and energies, per Cu, are from rougher runs with fewer k-points, on the structure relaxed from parallel spins. With the full k-points, and relaxed only where that promised a gain, this state lies 1.4 meV per Cu below parallel spins. Relaxing this order promised next to no gain, so its structure is the one to which the parallel start relaxed. The list leaves out the state without moments, which lies at +383.", "The electrons with a U may settle in several states, and this is the lowest that a search found in this cell."]}}